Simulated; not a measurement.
{"material": "amorphous SiO₂/largely crystalline HfO₂ with an oxide layer of 75% Ti and 25% Pr", "family": "dipole layers between amorphous silica and largely crystalline hafnia", "design": {"dopant": "Ti", "codopant": "Pr", "share": 25}, "added_cations_1e14_per_cm2": {"Pr": 1.81, "Ti": 5.44}, "method": "Learned potentials made this structure. NEP89 quenched the two films, and PET-MAD relaxed them, and then, with every mass set to 25 u, melted the middle of the stack at 5000 K, held it at 3200 K for 4.5 ps, cooled it to 1400 K in 9 ps and then to 100 K, and relaxed it. r²SCAN in our DFT code at 500 eV (PAW, Γ point, dipole correction) then relaxed it for up to 12 steps, towards 0.12 eV/Å. Atoms tagged 0 stayed where the potentials put them, and those tagged 2 moved as one body. The undoped stacks' and crystalline oxides' values were calculated beforehand in our DFT code, with the same PAW files. A threshold shift is the vacuum step of a blank, which is the same stack with a layer of HfO₂, less this stack's. The learned potential is poor for open 4f shells, so it melted La in place of Pr, and only the DFT relaxation tells the two apart. There Pr is trivalent, with its 4f electrons held in the core, so their levels are left out of the gap.", "check_against_measurements": "This method missed its check: for six elements, differences between mean shifts were 0.32 V off, where 0.25 was allowed and predicting no change gives 0.44. That supports a large change's direction, and not its size. The other quantities are unchecked. No measured shift was compared for Pr. Measured with Ti alone, in other stacks: about +0.25 V for 1 nm of its oxide (Maeng et al., Applied Physics Letters 96, 082905, 2010).", "limits": "There is no silicon channel, gate metal or fixed charge, and the layer was put at the interface by hand. The potentials have no explicit long-range electrostatics. PET-MAD's energies favour large dipoles more than r²SCAN's do, so it probably exaggerates differences between layers. The slab's free faces can set its gap. The melt's height is fixed by an assumed volume for each oxide, which the added thickness mostly repeats.", "note": "This is one small glass. Its step scatters from glass to glass by 0.6 to 1.2 V, depending on the layer, so only the mean of many is a prediction. A state's shares are as our DFT code divides it among the atoms, and another division would give other shares.", "caution": "Some of these results are doubtful; see the notes after them.", "zero_of_the_shifts": "The blank only adds HfO₂ to HfO₂, which should shift nothing, yet its vacuum step lies 0.26 ± 0.05 V from that of the stack with no layer, for an unknown cause. So the zero of these shifts is unsure by about that much, and those from the blank were mostly more negative than the measured ones. This layer's mean shift is negative from the blank and positive from the stack with no layer, so the calculation doesn't show which way it moves a threshold.", "threshold_shift_of_all_cells_V": {"mean": -0.144, "standard_error": 0.068, "cells": 127, "mean_from_the_stack_with_no_layer": 0.122}, "r2SCAN": {"vacuum_step_hafnia_less_silica_eV": -1.231, "slab_gap_eV": 3.221, "highest_filled_state_shares": {"O": 0.95, "Si": 0.0, "Hf": 0.04, "Ti": 0.01, "Pr": 0.0}, "lowest_empty_state_shares": {"O": 0.23, "Si": 0.0, "Hf": 0.03, "Ti": 0.73, "Pr": 0.01}, "threshold_shift_V": -0.046, "largest_force_left_eV_per_angstrom": 0.121, "dopants": {"Pr": {"effective_coordination_number": 5.83, "oxygen_bond_angstrom": 2.463, "share_of_its_oxygens_on_Si": 0.18, "share_of_its_oxygens_on_Hf": 0.55}, "Ti": {"effective_coordination_number": 4.39, "oxygen_bond_angstrom": 1.874, "share_of_its_oxygens_on_Si": 0.18, "share_of_its_oxygens_on_Hf": 0.64}}, "Si_O_Si_bridges": 44, "oxygens_on_one_Si": 8, "O_O_bonds": 0}, "structure_from_the_learned_potentials": {"cell_angstrom": [10.5, 10.5, 29.0], "elements": "O O O O O O Si O Si Si Si O O O O O Si Si Si O O O O O O Si Si Si O O O Si O O O O Si O O O O Si O O O O Si Si O O Si Si O O Si O O O O O Si Si Si Si O O O Si O O O Si O O Hf O O Hf Hf Hf O O O Hf O O O O Hf O O O Hf O O Hf O O O O Hf O Hf O O Hf O O O O O O Hf Hf Hf O Hf Hf O O O Hf Hf O Hf O O O Hf O Hf O O O O O O O O Hf Hf O O Hf Ti O O O Pr O Ti Ti O Pr O Ti Ti O O O O O O O O O Ti", "tags": "01000110010010111010110110011101111010000110111101110000110000011010101022221112112112212212212122211122122221112211111112221112121121212122221111111111111111111111111", "positions_angstrom": [[2.609, 7.785, 8.216], [7.089, 4.751, 11.349], [5.663, 5.964, 8.433], [4.306, 8.141, 6.268], [8.296, 1.01, 6.104], [5.442, 6.914, 11.181], [9.198, 1.167, 12.123], [8.242, 5.737, 7.428], [5.286, 4.387, 8.367], [0.169, 4.523, 11.965], [10.488, 8.053, 6.382], [6.395, 3.799, 7.357], [3.613, 2.666, 11.757], [2.153, 3.563, 5.648], [5.046, 3.837, 9.866], [1.277, 9.855, 9.325], [3.708, 3.954, 10.795], [8.825, 5.439, 5.942], [1.276, 8.263, 9.014], [3.838, 4.085, 7.705], [4.434, 0.952, 10.043], [3.758, 5.119, 11.888], [0.274, 1.742, 5.938], [8.329, 2.509, 12.066], [7.746, 6.994, 12.422], [6.728, 1.001, 6.435], [0.624, 3.317, 6.182], [4.285, 6.576, 12.296], [7.692, 6.826, 9.756], [9.958, 0.788, 10.763], [6.477, 1.127, 8.063], [5.644, 0.258, 9.211], [0.989, 5.863, 12.313], [6.593, 10.08, 10.361], [7.061, 4.084, 13.969], [6.797, 8.0, 7.452], [1.044, 3.552, 9.308], [1.538, 8.068, 5.864], [9.853, 0.628, 8.132], [2.889, 5.972, 6.193], [6.051, 10.086, 6.011], [1.406, 7.39, 12.011], [1.277, 1.957, 9.438], [4.785, 4.361, 5.288], [5.807, 1.196, 12.229], [2.419, 4.209, 9.853], [4.271, 1.21, 11.652], [0.333, 0.659, 9.417], [9.567, 6.902, 5.644], [10.449, 4.195, 10.36], [6.613, 10.295, 11.996], [6.987, 6.37, 11.14], [9.976, 4.324, 5.612], [4.895, 9.647, 8.332], [7.15, 6.618, 8.245], [6.222, 2.207, 5.451], [5.383, 5.202, 18.404], [1.113, 7.552, 10.433], [7.487, 4.775, 5.179], [0.604, 3.731, 7.736], [3.409, 4.463, 6.171], [5.507, 8.925, 7.014], [6.265, 3.812, 5.737], [7.844, 3.99, 12.573], [2.999, 7.571, 12.291], [0.049, 7.833, 8.034], [3.42, 0.212, 12.591], [2.859, 7.511, 6.632], [9.285, 4.736, 12.803], [9.984, 9.557, 6.033], [8.194, 10.402, 12.365], [9.77, 0.587, 6.525], [8.892, 3.609, 21.807], [1.899, 8.86, 21.814], [7.143, 10.274, 22.292], [3.643, 1.214, 23.821], [7.319, 8.033, 18.606], [3.621, 0.973, 18.56], [1.759, 3.409, 19.674], [5.394, 2.361, 23.395], [7.112, 3.016, 16.436], [3.405, 4.878, 20.009], [3.648, 8.906, 23.772], [0.145, 0.785, 18.55], [7.435, 10.258, 16.511], [1.896, 6.138, 22.004], [7.145, 6.465, 23.817], [0.052, 7.444, 19.798], [7.144, 5.024, 22.291], [1.895, 3.611, 21.81], [9.486, 9.604, 18.067], [5.397, 3.607, 21.808], [3.644, 10.273, 22.296], [0.005, 9.298, 15.64], [8.894, 8.858, 21.811], [6.702, 7.617, 13.932], [0.146, 6.465, 23.819], [5.393, 0.887, 22.007], [7.145, 1.216, 23.817], [8.978, 1.8, 18.069], [8.428, 8.56, 16.554], [9.843, 6.989, 17.16], [8.893, 2.362, 23.392], [3.646, 3.656, 23.766], [1.928, 7.143, 18.133], [1.897, 7.61, 23.397], [1.895, 0.888, 22.006], [0.144, 1.216, 23.819], [3.646, 6.463, 23.817], [3.589, 5.24, 16.659], [9.132, 4.73, 18.205], [4.945, 2.396, 17.815], [0.144, 10.275, 22.295], [3.645, 5.024, 22.291], [8.904, 8.71, 19.723], [0.248, 10.019, 20.178], [5.448, 3.59, 19.639], [1.576, 8.248, 16.386], [1.425, 4.658, 17.974], [5.356, 10.372, 18.224], [6.979, 2.271, 19.469], [5.395, 7.61, 23.393], [1.895, 2.361, 23.395], [0.144, 8.906, 23.77], [5.656, 8.935, 19.52], [3.556, 10.031, 20.115], [7.175, 4.638, 20.25], [8.894, 0.885, 22.004], [1.984, 8.588, 19.658], [5.393, 8.859, 21.808], [6.948, 1.379, 17.557], [7.271, 9.958, 20.248], [5.395, 6.136, 22.002], [0.08, 2.252, 19.981], [7.142, 8.907, 23.767], [2.644, 3.668, 14.792], [7.145, 3.658, 23.769], [7.32, 6.954, 15.758], [0.142, 3.658, 23.766], [0.144, 5.026, 22.292], [8.895, 7.61, 23.396], [8.895, 6.137, 22.005], [3.616, 2.342, 19.985], [8.765, 3.378, 19.658], [3.383, 0.149, 14.474], [1.845, 1.039, 14.858], [4.565, 1.247, 15.172], [5.014, 6.532, 13.742], [8.566, 4.78, 15.918], [1.437, 6.465, 15.442], [3.769, 5.907, 18.476], [9.967, 9.552, 13.91], [1.83, 1.912, 18.138], [5.039, 3.52, 15.422], [0.877, 3.211, 12.598], [1.883, 4.856, 16.053], [1.159, 2.637, 14.32], [0.232, 3.689, 15.501], [3.062, 9.066, 15.43], [10.12, 0.935, 13.463], [5.965, 9.214, 12.99], [4.063, 7.607, 19.292], [0.189, 4.809, 20.187], [0.534, 8.476, 12.885], [8.431, 8.783, 14.426], [1.864, 9.8, 18.036], [0.088, 5.979, 18.556]]}, "structure_after_r2SCAN": {"cell_angstrom": [10.5, 10.5, 29.0], "elements": "O O O O O O Si O Si Si Si O O O O O Si Si Si O O O O O O Si Si Si O O O Si O O O O Si O O O O Si O O O O Si Si O O Si Si O O Si O O O O O Si Si Si Si O O O Si O O O Si O O Hf O O Hf Hf Hf O O O Hf O O O O Hf O O O Hf O O Hf O O O O Hf O Hf O O Hf O O O O O O Hf Hf Hf O Hf Hf O O O Hf Hf O Hf O O O Hf O Hf O O O O O O O O Hf Hf O O Hf Ti O O O Pr O Ti Ti O Pr O Ti Ti O O O O O O O O O Ti", "tags": "01000110010010111010110110011101111010000110111101110000110000011010101022221112112112212212212122211122122221112211111112221112121121212122221111111111111111111111111", "positions_angstrom": [[2.609, 7.785, 8.216], [7.281, 4.781, 11.256], [5.663, 5.964, 8.433], [4.306, 8.141, 6.268], [8.296, 1.01, 6.104], [5.596, 6.885, 11.078], [9.259, 1.137, 12.045], [8.242, 5.737, 7.428], [5.286, 4.387, 8.367], [0.297, 4.525, 11.963], [10.488, 8.053, 6.382], [6.395, 3.799, 7.357], [3.565, 2.647, 11.707], [2.153, 3.563, 5.648], [5.082, 3.817, 9.862], [1.333, 9.86, 9.265], [3.754, 3.962, 10.805], [8.825, 5.439, 5.942], [1.285, 8.265, 8.993], [3.838, 4.085, 7.705], [4.432, 0.951, 10.046], [3.968, 5.068, 11.943], [0.274, 1.742, 5.938], [8.506, 2.537, 11.836], [7.942, 7.061, 12.287], [6.728, 1.001, 6.435], [0.624, 3.317, 6.182], [4.522, 6.552, 12.261], [7.803, 6.874, 9.684], [9.996, 0.604, 10.732], [6.477, 1.127, 8.063], [5.642, 0.263, 9.21], [1.106, 5.872, 12.313], [6.569, 10.13, 10.4], [7.161, 3.896, 13.819], [6.797, 8.0, 7.452], [1.069, 3.581, 9.312], [1.538, 8.068, 5.864], [9.853, 0.628, 8.132], [2.889, 5.972, 6.193], [6.051, 10.086, 6.011], [1.626, 7.348, 11.913], [1.258, 1.979, 9.467], [4.785, 4.361, 5.288], [5.761, 1.261, 12.303], [2.453, 4.245, 9.874], [4.243, 1.211, 11.645], [0.365, 0.642, 9.387], [9.567, 6.902, 5.644], [10.493, 4.262, 10.36], [6.608, 10.369, 12.028], [7.143, 6.394, 11.068], [9.976, 4.324, 5.612], [4.895, 9.647, 8.332], [7.15, 6.618, 8.245], [6.222, 2.207, 5.451], [6.141, 4.689, 17.99], [1.18, 7.497, 10.38], [7.487, 4.775, 5.179], [0.604, 3.731, 7.736], [3.409, 4.463, 6.171], [5.507, 8.925, 7.014], [6.265, 3.812, 5.737], [7.984, 3.948, 12.451], [3.219, 7.508, 12.136], [0.049, 7.833, 8.034], [3.446, 0.199, 12.606], [2.859, 7.511, 6.632], [9.418, 4.672, 12.862], [9.984, 9.557, 6.033], [8.141, 10.556, 12.406], [9.77, 0.587, 6.525], [9.608, 3.1, 21.45], [2.615, 8.351, 21.456], [7.858, 9.764, 21.935], [4.358, 0.705, 23.464], [7.977, 7.523, 18.287], [4.379, 0.492, 17.982], [2.488, 2.829, 19.315], [6.11, 1.852, 23.038], [7.768, 2.462, 15.982], [4.151, 4.382, 19.619], [4.363, 8.396, 23.415], [0.829, 0.262, 18.227], [7.998, 9.815, 16.15], [2.611, 5.629, 21.647], [7.861, 5.955, 23.459], [0.721, 6.923, 19.441], [7.86, 4.514, 21.933], [2.61, 3.101, 21.452], [10.002, 9.216, 17.82], [6.113, 3.098, 21.451], [4.359, 9.764, 21.938], [0.469, 8.792, 15.54], [9.61, 8.349, 21.453], [7.048, 7.689, 13.861], [0.861, 5.955, 23.461], [6.108, 0.377, 21.649], [7.86, 0.706, 23.459], [9.714, 1.387, 17.713], [9.062, 8.172, 16.26], [10.557, 6.566, 16.817], [9.609, 1.852, 23.034], [4.361, 3.147, 23.409], [2.606, 6.509, 17.839], [2.612, 7.1, 23.039], [2.61, 0.379, 21.648], [0.859, 0.707, 23.462], [4.362, 5.953, 23.46], [4.218, 4.503, 16.345], [9.752, 4.314, 17.865], [5.764, 1.956, 17.475], [0.86, 9.766, 21.937], [4.36, 4.514, 21.933], [9.56, 8.17, 19.399], [0.963, 9.488, 19.84], [6.177, 3.096, 19.288], [1.953, 7.566, 16.154], [2.001, 4.031, 17.632], [6.13, 9.924, 17.909], [7.722, 1.79, 19.17], [6.111, 7.101, 23.035], [2.61, 1.852, 23.037], [0.859, 8.397, 23.412], [6.326, 8.473, 19.193], [4.241, 9.518, 19.67], [7.89, 4.164, 19.893], [9.61, 0.376, 21.647], [2.681, 8.069, 19.301], [6.108, 8.349, 21.45], [7.729, 0.933, 17.248], [7.964, 9.45, 19.912], [6.111, 5.626, 21.644], [0.793, 1.731, 19.657], [7.857, 8.398, 23.409], [3.012, 2.892, 14.557], [7.86, 3.148, 23.411], [7.891, 6.685, 15.436], [0.857, 3.148, 23.408], [0.86, 4.516, 21.934], [9.611, 7.101, 23.038], [9.611, 5.628, 21.647], [4.344, 1.841, 19.509], [9.497, 2.904, 19.31], [3.386, -0.258, 14.46], [1.687, 0.416, 14.708], [4.426, 0.571, 15.701], [5.35, 6.626, 13.643], [8.938, 4.448, 15.613], [2.12, 5.835, 15.121], [4.531, 5.39, 18.099], [10.54, 9.569, 13.923], [2.501, 1.347, 17.798], [5.496, 2.8, 15.218], [1.035, 3.194, 12.495], [2.456, 4.228, 15.768], [1.318, 2.234, 14.043], [0.6, 3.332, 15.244], [3.244, 8.546, 14.989], [10.263, 0.977, 13.33], [6.062, 9.262, 13.05], [4.788, 7.097, 18.864], [0.878, 4.287, 19.834], [0.933, 8.554, 12.754], [8.983, 8.707, 14.128], [2.381, 9.151, 17.653], [0.755, 5.426, 18.251]]}, "notes_on_the_results": {"known_limit": "Where our DFT code holds a lanthanide's 4f shell in the core, it uses pslibrary's PAW files with an added f projector. That projector was set by agreement with VASP, so a repeat in VASP isn't wholly independent. "}, "run_times": ["melt and quench of 2 cells with the learned potential PET-MAD, 64 runs (167 atoms): 2,218 to 6,392 s each on 4 vCPUs (AMD EPYC, Intel Xeon).", "r²SCAN relaxation in our DFT code, 128 runs (167 atoms): 130 to 1,013 s each on 16 vCPUs (AMD EPYC, Intel Xeon).", "HSE06 single point in our DFT code, 4 runs (167 atoms): 500 to 757 s each on 16 vCPUs (AMD EPYC)."]}